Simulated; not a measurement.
{"formula": "PaZr4S8", "space_group": "R-3m", "property": "orbital make-up of the electronic states", "method": {"name": "r²SCAN, with Löwdin's projections of the states", "program": "our DFT code", "known_error": "In our tests on 61 crystals, our DFT code and VASP agreed within 0.05 eV on a centre and 1 point on a share nine times in ten, but another choice of orbitals often changes a share by 10 to 60% of itself, and typically moves a centre by 0.1 eV, or by 0.3 for an early metal's d and 0.7 for a metal's p."}, "notes": ["Our DFT code projects the states on free atoms' orbitals, made orthogonal by Löwdin's method, and our own script averages over energy, so counts and shares are approximate.", "The remaining notes are on the crystal's structure and ground state.", "Few compounds of Pa have been made, so a missing competing phase is likelier than usual.", "A partly filled 5f shell has several states in r²SCAN, and a calculation can end in one that is up to 0.1 eV per atom above the lowest, with another gap and another ranking of the magnetic orders. In our tests, r²SCAN's volumes for metals with moments on uranium, plutonium or americium ran from 6% too small to 15% too large.", "The ground state's moments on protactinium are the spins alone, without the orbital moments that spin–orbit coupling brings. The real moments on protactinium, and their order, may be quite different, and in many such metals they vanish.", "DFT can miss strong correlation in the 5f bands of protactinium, so the real states at the Fermi level may be quite different.", "r²SCAN can give a metal moments that are too large, or that the real one lacks, and can choose the wrong order."], "structure": {"cell": {"a": 7.311, "c": 18.777}, "sites": [["Pa", "3a", 0, 0, 0], ["Zr", "3b", 0, 0, 0.5], ["Zr", "9d", 0.5, 0, 0.5], ["S", "6c", 0, 0, 0.2437], ["S", "18h", 0.1633, 0.8367, 0.5818]], "relaxed_in": "r²SCAN", "starting_structure": "a calculated one from the Alexandria database"}, "values": {"filled_shells": null, "shares_at_the_fermi_level_percent": null}, "ground_state": {"method": "r²SCAN", "program": "our DFT code", "energy_above_hull_meV_per_atom": 0, "magnetic_order": "ferromagnetic"}, "notes_on_the_results": {"notes": ["A run for this analysis departs from the ground state's: a moment differs by 0.33 μB. So one of the two isn't converged, or they are in different states. For that reason its figures, which follow, don't count as the crystal's values. Filled states per atom, of the shells that this analysis covers, with their centre, and in brackets their mean energies around the 10% and the 90% mark: Pa 6d, 2.8 electrons at −5.68 eV (−14.21 to −0.82); Pa 5f, 1.8 electrons at −1.82 eV (−4.55 to −0.11); Zr 4d, 2.9 electrons at −3.86 eV (−9.99 to −0.47); S 3p, 4.5 electrons at −4.27 eV (−5.73 to −2.80). Energies are from the Fermi level, and states are counted down to −12 eV, or −17 for Pa 6d, Zr 4d and S 3p. A shell may have gaps between its marks, and a little weight in a distant band can pull either one far out. The d shell of Pa is wide enough to take in part of its neighbours' states, so its count can be too high. In reality the 5f states of Pa are much changed by spin–orbit coupling and by correlation, which are left out, so their figures are only a rough guide.", "A run for this analysis departs from the ground state's: a moment differs by 0.33 μB. So one of the two isn't converged, or they are in different states. For that reason its figures, which follow, don't count as the crystal's values. States at the Fermi level, per eV and per atom of each element: Pa 6d 0.329, Pa 5f 1.512, Zr 4d 0.635 and S 3p 0.061. So the states there are 6% Pa 6d, 30% Pa 5f, 50% Zr 4d, 10% S 3p and 4% in other orbitals. The d shell of Pa is wide enough to take in part of its neighbours' states, so its share can be too high. All the states, of both spins, per eV and atom: 0.391 at the Fermi level. Below it they average 0.367 over 0.3 eV and 0.257 over 1.5 eV, and above it 0.404 and 0.970. Within 1.5 eV of the Fermi level, and averaged over about 0.1 eV, that density is highest (1.87) at +0.90 eV, and stays above half of that from +0.63 to +1.33 eV. Unaveraged, it is under 0.002, as in a gap or a very light band, from about −2.12 to −1.37 eV. In reality the 5f states of Pa are much changed by spin–orbit coupling and by correlation, which are left out, so their figures are only a rough guide."]}, "run_times": {"this_property": ["Our DFT code, r²SCAN single point with density of states, 4 runs (13 atoms, 11×11×11 k-mesh for the density of states, spin-polarised): from 79 s (6×6×6 k-mesh) to 2.8 min (9×9×9 k-mesh) on 16 vCPUs (Intel Xeon), summing to 7.9 min."]}}